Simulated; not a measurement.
{"title": "InCl(g) → InCl*, on GaAs(001)-c(4×4)β", "sort": "adsorption of a growth species", "process": "epitaxy on GaAs from the vapour, or its doping, pretreatment or contamination", "equation": "InCl(g) → InCl*", "surface": "GaAs(001)-c(4×4)β: blocks of three As dimers on a whole layer of As. It is clean. In the equation, * marks a group on the surface.", "molecules": ["indium monochloride"], "series": [{"series": "adsorption of a growth species, as the reaction changes (crystal: GaAs; face: (001)-c(4×4)β; cover: none)", "what_changes": "the reaction", "here": "InCl(g) → InCl*"}, {"series": "adsorption of a growth species, as the crystal changes (reaction: InCl(g) → InCl*; face: (001)-c(4×4)β; cover: none)", "what_changes": "the crystal", "here": "GaAs"}, {"series": "adsorption of a growth species, as the face changes (reaction: InCl(g) → InCl*; crystal: GaAs; cover: none)", "what_changes": "the face", "here": "(001)-c(4×4)β"}], "method": {"slab": "The slab has 8 atomic layers, and was built at the bulk's r²SCAN+rVV10 lattice constants. Its lowest two layers are held, as is the underside's ending of H on three dangling bonds in four. The top's reconstruction and cover were chosen, and weren't tested against others. For this record DFT relaxed all but the 28 held atoms of the slab's 74 (Ga₂₄As₃₈H₁₂), in a periodic cell of 11.30 by 11.30 Å at 90° (1.28 nm²) that is 27.5 Å high.", "dft": "Plane-wave PAW DFT in our DFT code, with a cutoff of 510 eV (around which the plane waves fade out), a 2×2 mesh of k-points shifted from Γ by 0.5 and 0.5 of a step, Gaussian smearing of 0.02 eV and a dipole correction. Each gas is one molecule in a box, at the same cutoff. Structures were converged on r²SCAN+rVV10's own forces, to 0.03 eV/Å unless a doubt says otherwise, by our optimiser, in which a learned potential only chooses the next point. Each energy is then a single point with a search for lower electronic states, magnetic ones included. The values in HSE06-D3(BJ), rev-vdW-DF2, RPBE and ωB97M-V are such single points on r²SCAN+rVV10's structures, and not those methods' own minima or saddles. RPBE has no dispersion term, so can put a state that dispersion binds, as it does a large adsorbed molecule, far too high.", "search": "Where a state's sites or forms were searched, that was done with the potential PET-MAD (PET-MAD-S 1.6, learned from r²SCAN without spin), with D3(BJ) added. DFT relaxed the lowest few, and its lowest is given, passing over any that were seen to have split or swapped atoms. A lower form may exist."}, "known_errors": ["This sort of step hasn't been checked against measurements. Where 17 of our saddles' energies from the gas were set against experiments, mostly for small molecules on silicon and metals, r²SCAN+rVV10 was off by 0.38 eV on average (70% of their mean size), and too low in 16. On the same structures the error was 0.30 eV (55%) in rev-vdW-DF2, 0.28 eV (51%) in RPBE.", "On our structures, mostly of non-metals, VASP's single points repeated 133 of r²SCAN+rVV10's barriers to 0.008 eV on average (1% of their mean size), and 159 reaction energies to 0.012 eV (1%). A finer k-mesh moved such values by under 0.01 eV on average (under 1%), and by 0.17 eV at most.", "Energies are electronic ones, extrapolated to no smearing, with no zero-point, thermal or entropy terms and no spin–orbit coupling. They hold for this slab and coverage, and the slab's size wasn't varied for this case."], "doubts": ["Some of these results are doubtful; see the notes after them."], "values": [{"quantity": "adsorption energy", "definition": "The energy with the molecule in the lowest place that was found, less that of the surface and the molecule apart, so it's negative where it binds. No path from the gas was calculated.", "eV": {"r²SCAN+rVV10": -1.02, "HSE06-D3(BJ)": -1.21, "rev-vdW-DF2": -0.54, "RPBE": 0.02}, "agreement": "The slab's 3 methods with dispersion agree on the sign, and span 0.67 eV, or 66% of r²SCAN+rVV10's value."}], "states": {"about": "All of these are r²SCAN+rVV10's, unless a key names another method. An atom's number is its place in the cell, and a bonded neighbour is any atom within about 1.3 times the sum of the covalent radii, which at a saddle can be a mere contact. Bader's charges are left out where their basins were doubtful, and on a slab with covalent bonds between like atoms, where their signs can mislead. Löwdin's are on another scale, and are too positive by the electrons that their orbitals miss, as their mean shows. A slab's gap and edges are those of the whole thin slab at its k-points, surface states and underside included, so they aren't the material's own. Those points omit Γ, so they can overstate even the slab's gap, and serve only to compare states. Where a molecule has no bound empty level, its LUMO is a state of its box. The dipole is the whole cell's, and is positive where its positive end is on top.", "each": [{"state": "the surface", "formula": "Ga₂₄As₃₈H₁₂", "forms_relaxed_by_dft": 1, "loewdin_charges_e": {"mean of all atoms": 0.03}, "gap_eV": {"r²SCAN+rVV10": 1.23, "HSE06-D3(BJ)": 1.66}, "band_edges_from_the_vacuum_eV": {"r²SCAN+rVV10": {"highest_filled": -5.29, "lowest_empty": -4.06}, "HSE06-D3(BJ)": {"highest_filled": -5.5, "lowest_empty": -3.84}}, "dipole_e_Å": -0.42}, {"state": "InCl in the gas", "formula": "InCl", "bonded_neighbours_Å": {"In1": "Cl2 2.41", "Cl2": "In1 2.41"}, "loewdin_charges_e": {"In1": 0.46, "Cl2": -0.4, "mean of all atoms": 0.03}, "homo_lumo_gap_eV": {"r²SCAN+rVV10": 4.3, "HSE06-D3(BJ)": 4.72}}, {"state": "InCl on the surface", "formula": "Ga₂₄InAs₃₈H₁₂Cl", "forms_relaxed_by_dft": 8, "bonded_neighbours_Å": {"In75": "Cl76 2.36, As13 2.75, As8 2.75, As6 2.78", "Cl76": "In75 2.36"}, "loewdin_charges_e": {"In75": 0.44, "Cl76": -0.35, "mean of all atoms": 0.03}, "gap_eV": {"r²SCAN+rVV10": 0.61, "HSE06-D3(BJ)": 0.96}, "band_edges_from_the_vacuum_eV": {"r²SCAN+rVV10": {"highest_filled": -5.27, "lowest_empty": -4.66}, "HSE06-D3(BJ)": {"highest_filled": -5.43, "lowest_empty": -4.47}}, "dipole_e_Å": -0.84, "positions_Å": "As6 8.72 8.72 16.85; As8 9.87 12.92 15.48; As13 12.92 9.87 15.48; In75 10.68 10.68 16.86; Cl76 11.26 11.26 19.07"}]}, "notes_on_the_results": {"doubts": ["With the molecule on it, the slab's own As4–As6 parted, so the adsorption energy includes that opening."]}, "run_times": ["relaxations with the learned potential PET-MAD and D3(BJ) (76 atoms): 137 s on 8 vCPUs (Intel Xeon).", "r²SCAN+rVV10 relaxation in our DFT code, with the learned potential PET-MAD choosing the steps, 9 runs (74 to 76 atoms): 62 to 230 s each on 16 vCPUs (AMD EPYC, Intel Xeon).", "r²SCAN+rVV10 single point in our DFT code, with a search for lower electronic states, 9 runs (74 to 76 atoms): 106 to 507 s each on 16 vCPUs (AMD EPYC, AMD EPYC 9755, Intel Xeon, Intel Xeon 6975P-C).", "rev-vdW-DF2 single point in our DFT code, with a search for lower electronic states, 2 runs (74 to 76 atoms): 199 to 251 s each on 16 vCPUs (AMD EPYC 9755, Intel Xeon 6975P-C).", "RPBE single point in our DFT code, with a search for lower electronic states, 2 runs (74 to 76 atoms): 194 to 203 s each on 16 vCPUs (AMD EPYC 9755, Intel Xeon).", "HSE06-D3(BJ) single point in our DFT code, with a search for lower electronic states (74 atoms): 1,031 s on 16 vCPUs (Intel Xeon).", "ωB97M-V single point in our DFT code, with a search for lower electronic states (74 atoms): 2,272 s on 16 vCPUs (AMD EPYC).", "r²SCAN+rVV10 relaxation of a molecule in our DFT code, with the learned potential PET-MAD choosing the steps (2 atoms): 14 s on 8 vCPUs (AMD EPYC).", "r²SCAN+rVV10 single point of a molecule in our DFT code, with a search for lower electronic states (2 atoms): 13 s on 8 vCPUs (AMD EPYC).", "rev-vdW-DF2 single point of a molecule in our DFT code, with a search for lower electronic states (2 atoms): 12 s on 8 vCPUs (AMD EPYC).", "RPBE single point of a molecule in our DFT code, with a search for lower electronic states (2 atoms): 6 s on 8 vCPUs (AMD EPYC).", "HSE06-D3(BJ) single point of a molecule in our DFT code, with a search for lower electronic states (2 atoms): 11 s on 8 vCPUs (AMD EPYC).", "ωB97M-V single point of a molecule in our DFT code, with a search for lower electronic states (2 atoms): 19 s on 8 vCPUs (AMD EPYC).", "HSE06-D3(BJ) single point in our DFT code, with a search for lower electronic states (76 atoms): 25 s on one H100."]}